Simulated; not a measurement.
{"formula": "Ba3BiFe2O8", "space_group": "P-3m1", "property": "orbital make-up of the electronic states", "method": {"name": "r²SCAN+U (U = 2.5 eV on Fe), with Löwdin's projections of the states", "program": "our DFT code", "known_error": "In our tests on eleven compounds of Cr to Ni, VASP's U, which acts on other orbitals than our DFT code's, gave the d states 1 to 9 points more of the valence edge, in one made the lowest empty state another band's, and moved the d states' centre up by up to 0.4 eV and the anion's p down by up to 0.6 in the five where those were compared, while another choice of orbitals often changes a share by 10 to 60% of itself."}, "notes": ["Our DFT code projects the states on free atoms' orbitals, made orthogonal by Löwdin's method, and our own script averages over energy, so counts and shares are approximate.", "A shell's centre is the mean energy of the middle 80% of its filled states, over all its element's atoms, and its marks are the means around their 10% and 90% points. Its count includes its share of the bonds, so a formally empty shell has one too.", "What a shell has below the lowest energy that is counted, as in the 2s bands of N, O and F, is left out, so its count can be short.", "Energies are from the valence-band top, and states are counted down to −12 eV, or −17 for Ba 5p and Bi 6s. A shell may have gaps between its marks, so its centre is a mean and needn't be a level. Weight in a distant band can pull a mark far out, and the centre too.", "The U lowers the filled states of the shell that it acts on and raises the empty ones, so these figures depend on its size.", "The shares of the highest filled and the lowest empty state are means over any states that are degenerate with them. Those within 0.3 eV can differ, since a flatter band nearby can outweigh that state.", "The rest of the states lies in shells that aren't named, such as most elements' outer s, or in no orbital, as between the atoms. Most metals' empty p shells aren't projected on, so their neighbours' counts and shares take in part of that weight.", "The empty d shell of Ba is projected on for the shares, and not for the counts.", "The d shell of Ba is wide enough to take in part of the neighbours' states, so its weight in the filled states can be too high.", "These states are calculated without spin–orbit coupling, which would split Ba 5p and Bi 6p.", "The remaining notes are on the crystal's structure and ground state.", "In our tests on oxides, the gap in r²SCAN with a U missed measured ones by 0.5 eV on average, and was about as often too wide as too narrow.", "r²SCAN+U can choose the wrong magnetic order, or give one to a crystal that really has none."], "structure": {"cell": {"a": 5.978, "c": 7.561}, "sites": [["Ba", "1a", 0, 0, 0], ["Ba", "2d", "1/3", "2/3", 0.3421], ["Bi", "1b", 0, 0, 0.5], ["Fe", "2d", "1/3", "2/3", 0.7898], ["O", "2d", "1/3", "2/3", 0.0252], ["O", "6i", 0.1686, 0.8314, 0.6829]], "relaxed_in": "r²SCAN+U (U = 2.5 eV on Fe)", "starting_structure": "a calculated one from the Alexandria database"}, "values": {"filled_shells": {"Ba 5p": {"electrons_per_atom": 5.9, "centre_eV": -11.34, "lower_mark_eV": -11.7, "upper_mark_eV": -10.7}, "Bi 6s": {"electrons_per_atom": 1.4, "centre_eV": -8.14, "lower_mark_eV": -9.8, "upper_mark_eV": -0.2}, "Bi 6p": {"electrons_per_atom": 1.2, "centre_eV": -4.53, "lower_mark_eV": -6.6, "upper_mark_eV": -1.9}, "Fe 3d": {"electrons_per_atom": 5.8, "centre_eV": -4.77, "lower_mark_eV": -6.1, "upper_mark_eV": -0.9}, "O 2p": {"electrons_per_atom": 5.2, "centre_eV": -2.18, "lower_mark_eV": -5.0, "upper_mark_eV": -0.6}}, "shares_within_0.3_eV_of_the_valence_band_top_percent": {"O 2p": 68, "Fe 3d": 18, "Bi 6s": 6, "Ba 5d": 2, "the rest": 5}, "shares_within_0.3_eV_of_the_conduction_band_bottom_percent": {"O 2p": 64, "Bi 6s": 17, "Fe 3d": 9, "Ba 5d": 2, "the rest": 8}, "shares_of_the_highest_filled_state_percent": {"O 2p": 78, "Fe 3d": 17, "Ba 5d": 2, "the rest": 2}, "shares_of_the_lowest_empty_state_percent": {"O 2p": 62, "Bi 6s": 16, "Fe 3d": 9, "Ba 5d": 2, "the rest": 10}}, "ground_state": {"method": "r²SCAN+U", "program": "our DFT code", "energy_above_hull_meV_per_atom": 74, "magnetic_order": "antiferromagnetic"}, "notes_on_the_results": {"notes": ["The highest energy at which Ba 5p holds most of the states is −10.90 eV, and the next band begins 1.05 eV above that."]}, "run_times": {"this_property": ["Our DFT code, r²SCAN+U single point with density of states, 2 runs (28 atoms, 75 k-points, 484-point k-mesh for the density of states, spin-polarised): 55 to 62 s each on 16 vCPUs (AMD EPYC).", "Of these, the runs added for the analysis of the shells (methods run: r²SCAN+U) used 15 vCPU-minutes.", "Of these, the runs added for the analysis of the band edges (methods run: r²SCAN+U) used 17 vCPU-minutes.", "A calculation may also rest on runs that weren't added for it."]}}